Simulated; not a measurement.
{"property": "hyperfine couplings of a paramagnetic defect, as ESR and ENDOR would see them", "host": "orthorhombic Si₂N₂O", "formula": "Si2N2O", "defect": "C on a site of N next to C on a site of N", "symbol": "C_N–C_N", "charge": 0, "spin_S": "1", "method": "Every coupling is calculated by DFT, and not measured, in the plane-wave PAW program VASP 6.6.1 (a patched build), with the tensors as in Szász, Hornos, Marsman and Gali (Phys. Rev. B 88, 075202). Each is under its method's name: the screened hybrid HSE06; DD-PBE0, an unscreened hybrid with a share of 1/ε∞ = 0.311 of exact exchange (with ε∞ from r²SCAN in our DFT code); the meta-GGA r²SCAN; or the GGA PBEsol. With less exact exchange a trapped carrier tends to spread further. The cell has 160 sites, on r²SCAN's lattice from our DFT code, with the Γ point alone, a cutoff of 400 eV and the PAW files C, N, O and Si_GW. The starting structure and the spin came from an earlier search over sites, shapes and spins, in r²SCAN and HSE06 in our DFT code. HSE06 relaxed it at that spin, aiming at forces under 0.05 eV/Å. Each method was then made self-consistent at that one structure and spin, from HSE06's orbitals. The contact term includes VASP's perturbative term for the core's polarisation at C, N and O, which VASP finds with a GGA's potential in every method. It leaves out the frozen core's polarisation at Si. The calculation is scalar-relativistic, with no spin–orbit coupling, and so has no g shift and no orbital term. It has no vibrations either. Nuclear spins, moments and abundances are from EasySpin's table, after Stone (IAEA INDC(NDS)-0658 and 0650).", "lab_check": "For nuclei other than transition-metal guests' own, the method passed its check against 73 measured couplings of 45 centres: HSE06's median error in a coupling's size was 7%, with 65 within 30%. DD-PBE0's was 7%, r²SCAN's 10% and PBEsol's 19%. HSE06's median error in 16 measured quadrupole couplings' sizes was 8%, and 58 of 71 centres had the point group of their source's model. Signs weren't checked, and many of the measured values were read from abstracts or from others' tables. Another 8 measured centres have no finished calculation.", "known_error": "In tests in HSE06 on a few centres, the largest coupling of the atom with the most spin changed by up to 7% in a cell twice as large (5 centres, in SiC, AlN, Si₃N₄ and HfO₂), by up to 3% with a higher cutoff and finer grids (9 centres), and by under 1% when relaxed further (10). In the first two of those tests, weaker couplings changed by up to 11% and 6%. All of those were at the Γ point. For five more centres in smaller cells of InGaZnO₄, In₂O₃ and ZnO, three of them at a mean-value point, the higher cutoff and finer grids changed none by over 4%. In narrower gaps the spin reaches further, and the errors are larger: for Se⁺ in Si, in PBEsol, 512 sites on a mesh changed the nearest Si's coupling by about 20%, and a weaker one by over a factor of two. Each PAW file was tested on a few small radicals or free ions, against all-electron X2C in PySCF in the same functional, with the coupling's operator by our own code. Each isotope below has VASP's error in a for the worst test with s-like spin, and for the worst with pure p or d spin, whose a comes from polarisation alone, where there was such a test. Those errors are percentages of the all-electron HSE06 value, and a positive one lies on the side away from zero. With p or d spin, much of r²SCAN's and PBEsol's difference from HSE06 in a is this error in the core's treatment, so b and the atoms' spins compare the functionals more fairly. The field gradients weren't tested in that way. Quadrupole couplings of B, Zn, Ga, Ge and In may be somewhat off. Searching 61 defects again, with three times the random moves, found a lower state at 7 of their 183 stable charges (4%).", "definitions": "Couplings are for H = S·A·I, with the state's whole spin S, and include the sign of the isotope's magnetic moment. The isotropic part a is the contact term. The axial part b is half of the dipolar principal value of largest size, so an axial tensor has a + 2b along its axis and a − b across it. At g = 2, 28.0 MHz splits a line by 1 mT. Vzz is the electric field gradient's principal value of largest size, and η is |Vxx − Vyy|/|Vzz|. In the methods other than HSE06, b and Vzz are from the principal values whose axes lie nearest to HSE06's. An atom's spin is the net spin, in electrons, of all the space that is nearer to it than to any other atom, so a vacancy's is shared among its neighbours. The parts by angular momentum are those within its PAW sphere, which misses much of a diffuse orbital and can take in some of a neighbour's. Places are in Å from the defect's middle. They and the axes are in the Cartesian frame of the primitive cell below. A small v is a vacancy.", "structure_in_HSE06": {"in_words": "One C lies on a 3-fold site of N, with 3 Si at 1.80 to 1.81 Å. One C lies on a 3-fold site of N, with 3 Si at 1.81 to 1.82 Å. Those two atoms are 2.88 Å apart.", "atoms_as_element_x_y_z_spin": ["C -0.33 -1.40 -0.01 0.80", "C 0.33 1.40 0.01 0.83", "Si 0.70 -2.66 -0.77 0.02", "Si -0.65 -1.52 1.77 0.02", "Si 0.69 1.23 1.77 0.02", "Si -0.71 0.17 -0.83 0.03", "Si 0.73 2.98 -0.78 0.02"]}, "spin_on_all_atoms_by_element": {"HSE06": {"C": 1.63, "N": 0.13, "O": 0.12, "Si": 0.12}, "DD-PBE0": {"C": 1.65, "N": 0.12, "O": 0.12, "Si": 0.12}, "r²SCAN": {"C": 1.62, "N": 0.15, "O": 0.14, "Si": 0.1}, "PBEsol": {"C": 1.52, "N": 0.19, "O": 0.16, "Si": 0.14}}, "isotopes": {"¹³C": {"I": "1/2", "γ/2π_MHz/T": 10.708, "natural_abundance_percent": 1.07, "tests_on_radicals": {"with s-like spin": {"all_electron_a_in_HSE06_MHz": 288, "VASP's_error_percent": {"HSE06": 1, "r²SCAN": 9, "PBEsol": 5}}, "with pure p spin": {"all_electron_a_in_HSE06_MHz": 83.2, "VASP's_error_percent": {"HSE06": 5, "r²SCAN": 40, "PBEsol": 19}}, "VASP's_error_in_b_in_HSE06_percent": 3}}, "²⁹Si": {"I": "1/2", "γ/2π_MHz/T": -8.465, "natural_abundance_percent": 4.6832, "tests_on_radicals": {"with s-like spin": {"all_electron_a_in_HSE06_MHz": -416, "VASP's_error_percent": {"HSE06": 1, "r²SCAN": -5, "PBEsol": 2}}, "with pure p spin": {"all_electron_a_in_HSE06_MHz": -145, "VASP's_error_percent": {"HSE06": 3, "r²SCAN": -15, "PBEsol": 8}}, "VASP's_error_in_b_in_HSE06_percent": -1}}, "¹⁷O": {"I": "5/2", "γ/2π_MHz/T": -5.774, "Q_barn": -0.0256, "natural_abundance_percent": 0.038, "tests_on_radicals": {"with s-like spin": {"all_electron_a_in_HSE06_MHz": -275, "VASP's_error_percent": {"HSE06": 3, "r²SCAN": 15, "PBEsol": 6}}, "with pure p spin": {"all_electron_a_in_HSE06_MHz": -58.8, "VASP's_error_percent": {"HSE06": 5, "r²SCAN": 69, "PBEsol": 19}}, "VASP's_error_in_b_in_HSE06_percent": 2}}, "¹⁴N": {"I": "1", "γ/2π_MHz/T": 3.078, "Q_barn": 0.02044, "natural_abundance_percent": 99.632, "tests_on_radicals": {"with s-like spin": {"all_electron_a_in_HSE06_MHz": 127, "VASP's_error_percent": {"HSE06": 2, "r²SCAN": 13, "PBEsol": 5}}, "with pure p spin": {"all_electron_a_in_HSE06_MHz": 26.2, "VASP's_error_percent": {"HSE06": 6, "r²SCAN": 67, "PBEsol": 22}}, "VASP's_error_in_b_in_HSE06_percent": 3}}}, "about_the_shells": "No symmetry was imposed on the runs. The approximate point group has those of the crystal's operations that keep the nearby atoms within 0.07 Å (0.2 Å in a flexible network, if its bonds match), and the main spins and their couplings within 15%, in HSE06 or on a mesh if one was run. Spins and tensors are averaged over it, since the supercell and its k-point often have less symmetry than the defect. Where they split like nuclei by more than that, the group found is too low. A shell is the nuclei of one element that lie about as far from the defect's middle and whose principal values match within about 5% of the largest, by symmetry or by chance. Its values are their mean, and its place, neighbours and axis are those of one of them. Only the defect's own atoms, those with the most spin and the most strongly coupled are given, and none that lies nearly as close to the defect's image in the next cell. The values are for one frozen structure, whose spin can be gathered on fewer atoms than ESR finds. A real centre that hops or tunnels between like distortions shows their average, and one on another of the host's sites may differ.", "approximate_point_group": "C1", "shells": [{"nucleus": "¹³C", "count": 1, "role": "the defect's own and the one with the most spin in HSE06", "place_Å": "0.33 1.40 0.01", "neighbours": "3 Si at 1.81 to 1.82 Å", "spin_on_each_atom": {"HSE06": 0.835, "DD-PBE0": 0.842, "r²SCAN": 0.831, "PBEsol": 0.784}, "spin_in_its_sphere_in_HSE06": {"s": 0.025, "p": 0.392}, "isotropic_a_MHz": {"HSE06": 40.7, "DD-PBE0": 42.0, "r²SCAN": 67.5, "PBEsol": 34.4}, "core's_part_of_a_in_HSE06_MHz": -39.6, "axial_b_MHz": {"HSE06": 33.0, "DD-PBE0": 33.2, "r²SCAN": 33.2, "PBEsol": 30.3}, "principal_values_in_HSE06_MHz": [107, 10.2, 5.33], "axis_of_b_in_HSE06": "0.85 -0.44 -0.28"}, {"nucleus": "¹³C", "count": 1, "role": "the defect's own", "place_Å": "-0.33 -1.40 -0.01", "from_the_nearest_atom_with_the_most_spin_Å": 2.88, "neighbours": "3 Si at 1.80 to 1.81 Å", "spin_on_each_atom": {"HSE06": 0.797, "DD-PBE0": 0.806, "r²SCAN": 0.786, "PBEsol": 0.732}, "spin_in_its_sphere_in_HSE06": {"s": 0.022, "p": 0.374}, "isotropic_a_MHz": {"HSE06": 31.1, "DD-PBE0": 32.2, "r²SCAN": 55.8, "PBEsol": 24.7}, "core's_part_of_a_in_HSE06_MHz": -37.8, "axial_b_MHz": {"HSE06": 33.6, "DD-PBE0": 33.8, "r²SCAN": 33.8, "PBEsol": 30.9}, "principal_values_in_HSE06_MHz": [98.3, -2.64, -2.26], "axis_of_b_in_HSE06": "0.83 0.51 0.23"}, {"nucleus": "²⁹Si", "count": 1, "place_Å": "-0.71 0.17 -0.83", "from_the_nearest_atom_with_the_most_spin_Å": 1.82, "neighbours": "1 O at 1.62 Å, 1 N at 1.72 Å and 2 C at 1.81 to 1.82 Å", "spin_on_each_atom": {"HSE06": 0.032, "DD-PBE0": 0.032, "r²SCAN": 0.025, "PBEsol": 0.035}, "spin_in_its_sphere_in_HSE06": {"s": -0.007, "p": -0.012, "d": 0.02}, "isotropic_a_MHz": {"HSE06": 31.5, "DD-PBE0": 32.9, "r²SCAN": 32.1, "PBEsol": 25.0}, "axial_b_MHz": {"HSE06": -1.1, "DD-PBE0": -1.12, "r²SCAN": -1.11, "PBEsol": -0.97}, "principal_values_in_HSE06_MHz": [33.6, 31.7, 29.3]}, {"nucleus": "²⁹Si", "count": 1, "place_Å": "-0.65 -1.52 1.77", "from_the_nearest_atom_with_the_most_spin_Å": 3.55, "neighbours": "1 O at 1.63 Å, 2 N at 1.72 to 1.73 Å and 1 C at 1.80 Å", "spin_on_each_atom": {"HSE06": 0.018, "DD-PBE0": 0.018, "r²SCAN": 0.014, "PBEsol": 0.019}, "spin_in_its_sphere_in_HSE06": {"s": -0.004, "p": -0.005, "d": 0.01}, "isotropic_a_MHz": {"HSE06": 19.3, "DD-PBE0": 19.9, "r²SCAN": 20.0, "PBEsol": 16.4}, "axial_b_MHz": {"HSE06": -0.72, "DD-PBE0": -0.73, "r²SCAN": -0.71, "PBEsol": -0.66}, "principal_values_in_HSE06_MHz": [20.4, 19.6, 17.9], "axis_of_b_in_HSE06": "0.81 0.57 -0.14"}, {"nucleus": "²⁹Si", "count": 1, "place_Å": "0.70 -2.66 -0.77", "from_the_nearest_atom_with_the_most_spin_Å": 4.15, "neighbours": "1 O at 1.62 Å, 2 N at 1.72 to 1.73 Å and 1 C at 1.80 Å", "spin_on_each_atom": {"HSE06": 0.015, "DD-PBE0": 0.015, "r²SCAN": 0.011, "PBEsol": 0.016}, "spin_in_its_sphere_in_HSE06": {"s": -0.004, "p": -0.005, "d": 0.008}, "isotropic_a_MHz": {"HSE06": 17.6, "DD-PBE0": 18.2, "r²SCAN": 18.3, "PBEsol": 14.8}, "axial_b_MHz": {"HSE06": -0.64, "DD-PBE0": -0.65, "r²SCAN": -0.63, "PBEsol": -0.57}, "principal_values_in_HSE06_MHz": [18.5, 17.9, 16.3], "axis_of_b_in_HSE06": "0.84 0.49 0.25"}, {"nucleus": "²⁹Si", "count": 1, "place_Å": "0.69 1.23 1.77", "from_the_nearest_atom_with_the_most_spin_Å": 1.81, "neighbours": "1 O at 1.63 Å, 2 N at 1.72 to 1.73 Å and 1 C at 1.81 Å", "spin_on_each_atom": {"HSE06": 0.018, "DD-PBE0": 0.017, "r²SCAN": 0.013, "PBEsol": 0.018}, "spin_in_its_sphere_in_HSE06": {"s": -0.004, "p": -0.005, "d": 0.009}, "isotropic_a_MHz": {"HSE06": 17.1, "DD-PBE0": 17.8, "r²SCAN": 17.5, "PBEsol": 13.8}, "axial_b_MHz": {"HSE06": 0.6, "DD-PBE0": 0.62, "r²SCAN": 0.65, "PBEsol": 0.49}, "principal_values_in_HSE06_MHz": [18.3, 16.9, 16.0], "axis_of_b_in_HSE06": "-0.22 -0.23 0.95"}, {"nucleus": "¹⁷O", "count": 1, "place_Å": "-2.26 0.59 -0.55", "from_the_nearest_atom_with_the_most_spin_Å": 2.77, "neighbours": "2 Si at 1.62 Å", "spin_on_each_atom": {"HSE06": 0.03, "DD-PBE0": 0.029, "r²SCAN": 0.032, "PBEsol": 0.035}, "spin_in_its_sphere_in_HSE06": {"s": 0.003, "p": 0.02}, "isotropic_a_MHz": {"HSE06": -13.0, "DD-PBE0": -13.1, "r²SCAN": -13.8, "PBEsol": -12.2}, "core's_part_of_a_in_HSE06_MHz": 1.48, "axial_b_MHz": {"HSE06": 1.19, "DD-PBE0": 1.16, "r²SCAN": 1.32, "PBEsol": 1.36}, "principal_values_in_HSE06_MHz": [-15.4, -13.0, -10.6], "quadrupole_coupling_eQVzz/h_MHz": {"HSE06": -5.06, "DD-PBE0": -5.09, "r²SCAN": -4.79, "PBEsol": -4.74}, "η_in_HSE06": 0.15}, {"nucleus": "¹⁴N", "count": 1, "place_Å": "-0.23 4.17 0.02", "from_the_nearest_atom_with_the_most_spin_Å": 2.83, "neighbours": "3 Si at 1.72 to 1.73 Å", "spin_on_each_atom": {"HSE06": 0.03, "DD-PBE0": 0.029, "r²SCAN": 0.035, "PBEsol": 0.041}, "spin_in_its_sphere_in_HSE06": {"s": 0.003, "p": 0.02}, "isotropic_a_MHz": {"HSE06": 3.77, "DD-PBE0": 3.81, "r²SCAN": 4.28, "PBEsol": 3.66}, "core's_part_of_a_in_HSE06_MHz": -0.7, "axial_b_MHz": {"HSE06": 0.81, "DD-PBE0": 0.78, "r²SCAN": 0.93, "PBEsol": 1.0}, "principal_values_in_HSE06_MHz": [5.39, 3.01, 2.92], "axis_of_b_in_HSE06": "0.30 0.94 0.14", "quadrupole_coupling_eQVzz/h_MHz": {"HSE06": -2.15, "DD-PBE0": -2.18, "r²SCAN": -2.03, "PBEsol": -1.94}, "η_in_HSE06": 0.1}], "zero_field_splitting": {"about": "It's for H = D(Sz² − S(S+1)/3) + E(Sx² − Sy²), and has only the electrons' magnetic dipole interaction, in one spin-polarised determinant. That leaves out spin–orbit coupling, which matters beside heavier atoms, or where two spins share one atom or a diatomic. It isn't corrected for spin contamination, which can change it by tens of per cent. A D or an E under about 150 MHz can be wholly the supercell's, and where E is near D/3, D's sign means little. Unless symmetry makes it zero, a small E beside a large D is rough, and is given only as a bound. It missed its check against 8 measured centres in diamond, SiC and h-BN: HSE06's median error in D's size was 42%, with 6 too large, and PBEsol's was 23%.", "D_MHz": {"HSE06": 2799, "DD-PBE0": 2818, "r²SCAN": 3132, "PBEsol": 2783}, "axis_in_HSE06": "0.14 -0.10 0.99"}, "agreement_between_methods": {"about": "Each is against HSE06. The overlap is 1 − Σ|s − s′|/Σ(|s| + |s′|) over all atoms, and is 1 where their spins are the same. The counts and the mean are over the shells above that have a principal value of 5 MHz or more in HSE06, and the mean is of the changes' sizes, in the principal value whose axis lies nearest to that of HSE06's largest.", "DD-PBE0": {"overlap_of_the_atoms'_spins": 0.99, "shells_with_the_same_sign_of_a": "8 of 8", "same_strongest_shell": true, "mean_change_in_the_largest_principal_value_percent": 3}, "r²SCAN": {"overlap_of_the_atoms'_spins": 0.98, "shells_with_the_same_sign_of_a": "8 of 8", "same_strongest_shell": true, "mean_change_in_the_largest_principal_value_percent": 11}, "PBEsol": {"overlap_of_the_atoms'_spins": 0.94, "shells_with_the_same_sign_of_a": "8 of 8", "same_strongest_shell": true, "mean_change_in_the_largest_principal_value_percent": 13}}, "host_crystal": {"space_group": "Cmc2_1", "primitive_cell_Å": ["0.0000 0.0000 4.8559", "4.4423 2.7505 0.0000", "-4.4423 2.7505 0.0000"], "supercell_matrix": [[-2, 2, 1], [-2, -2, -1], [0, -2, 1]], "nearest_image_Å": 13.5}, "run_times": ["a rough start in PBEsol or PBEsol+U, an HSE06 relaxation, and the couplings in HSE06 and then in the three other methods, in VASP (160 atoms): 4,603 s on 16 vCPUs (AMD EPYC)."]}